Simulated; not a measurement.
{"formula": "Na3Mg2OsO6", "space_group": "C2/m", "property": "magnetic ground state among collinear orders", "method": {"name": "r²SCAN", "program": "dft", "known_error": "On insulators without a U in our tests, it told rightly whether a magnet has a net moment or is an antiferromagnet in 124 of 135, missed measured ordered moments by 0.4 μB on average, and gave an order to 9 of 22 that really have none. Its competing phases and elements may have used any of our builds. Put on one zero, their energies agreed within 0.13 meV per atom in nine of ten, but about one magnetic run in fifty ended in another state."}, "notes": ["The moments are spins alone, and a site's is that within a sphere whose radius is about 0.4 of its atom's shortest bond. That holds only a third to three quarters of a 4d or 5d ion's spin.", "A label such as O1 counts that element's sites, in the structure's order.", "The values with spin–orbit coupling rest on a further run, with no atom moved and the spins started along c. All the others leave it out.", "With spin–orbit coupling a gap in r²SCAN is usually too narrow, so it needn't be nearer the real one than the gap without.", "The magnetic orders were compared without spin–orbit coupling, which is strong on Os, and can change which is lowest."], "caution": "Some of these results are doubtful; see the notes after them.", "values": {"magnetic_order": "antiferromagnetic", "kind_of_order_is_decided_in_this_method": true, "net_moment_μB_per_formula_unit": 0.0, "site_moments_μB": {"Os": [1.44, -1.44], "O1": [0.11, -0.11], "O2": [0.1, -0.1]}, "with_spin_orbit": {"sizes_of_spin_moments_μB": {"Os": 1.39}}, "without_it_on_the_same_k_points": {"sizes_of_spin_moments_μB": {"Os": 1.44}}, "list_of_orders": [{"order": "the ground state's order (spins opposed in 2/3 of the Os–Os pairs at 5.28 Å, all at 5.61 Å and all at 6.38 Å)", "energy_meV_per_magnetic_atom": -19.6}, {"order": "spins opposed in 2/3 of the Os–Os pairs at 5.28 Å, none at 5.61 Å and all at 6.38 Å", "energy_meV_per_magnetic_atom": -19.2}, {"order": "spins opposed in 2/3 of the Os–Os pairs at 5.28 Å, all at 5.61 Å and none at 6.38 Å", "energy_meV_per_magnetic_atom": -18.6}, {"order": "spins opposed in 2/3 of the Os–Os pairs at 5.28 Å, none at 5.61 Å and none at 6.38 Å", "energy_meV_per_magnetic_atom": -17.5}, {"order": "parallel spins", "energy_meV_per_magnetic_atom": 0}]}, "structure": {"cell": {"a": 5.286, "b": 9.15, "c": 5.606, "beta": 108.4}, "sites": [["Na", "2a", 0, 0, 0], ["Na", "4g", 0, 0.3299, 0], ["Mg", "4h", 0, 0.1665, 0.5], ["Os", "2d", 0, 0.5, 0.5], ["O", "4i", 0.2512, 0, 0.7022], ["O", "8j", 0.2262, 0.3415, 0.7032]], "relaxed_in": "r²SCAN", "starting_structure": "a calculated one, made by putting other elements into a structure from the Materials Project or the Crystallography Open Database and relaxing it with the learned potential PET-OMat"}, "ground_state": {"method": "r²SCAN", "program": "dft", "energy_above_hull_meV_per_atom": 0}, "notes_on_the_results": {"notes": ["By their coarse meshes of k-points, the list's energies can be several meV off.", "Spins are opposed in 2/3 of the Os–Os pairs at 5.28 Å and in all at 5.61 Å.", "This is the lowest state found from seven collinear starts. The list's distances and energies, per Os, are from rougher runs with fewer k-points, on the structure relaxed from parallel spins. With the full k-points, and relaxed only where that promised a gain, this state lies 19.4 meV per Os below parallel spins. Relaxing this order promised next to no gain, so its structure is the one to which the parallel start relaxed. The list leaves out further states, from −3.2 up.", "By our own fit to the orders' energies, the Os–Os pairs at 5.28 Å favour opposed spins, yet this order has 1/3 of them parallel. So a non-collinear order, which this search leaves out, is likely to be lower.", "Without a U, the gap in r²SCAN of a compound with moments on an open d shell can be several times too narrow."]}}